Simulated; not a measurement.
{"formula": "V2RuGe", "space_group": "P2_1/m", "property": "electric field gradients and quadrupole couplings", "method": {"name": "r²SCAN", "program": "dft", "known_error": "In our tests on 74 crystals, 83 quadrupole couplings of various elements lay typically 10% from the measured ones, and within 25% four times in five, though small ones can be far off."}, "notes": ["The gradients are for atoms at rest. Vzz is the tensor's principal value of largest size. A coupling is the size of eQVzz/h, for the isotope's tabulated quadrupole moment Q (Stone, IAEA, INDC(NDS)-0833, 2021). A site's number counts its element's sites in the structure's order."], "caution": "Some of these results are doubtful; see the notes after them.", "values": {"sites": {"V1": {"Vzz_1e21_V_per_m2": 2.51, "asymmetry": 0.44, "Vzz_axis": "at 89° to its shortest bond (to V)", "isotope": "51V", "quadrupole_coupling_size_MHz": 3.15, "highest_NQR_line_MHz": 0.662}, "V2": {"Vzz_1e21_V_per_m2": 1.23, "asymmetry": 0.6, "Vzz_axis": "at 85° to its shortest bond (to V)", "isotope": "51V", "quadrupole_coupling_size_MHz": 1.55, "highest_NQR_line_MHz": 0.32}, "Ru": {"Vzz_1e21_V_per_m2": -5.64, "asymmetry": 0.69, "isotope": "101Ru", "quadrupole_coupling_size_MHz": 62.7, "highest_NQR_line_MHz": 17.5}, "Ge": {"Vzz_1e21_V_per_m2": -3.02, "asymmetry": 0.71, "isotope": "73Ge", "quadrupole_coupling_size_MHz": 14.3, "highest_NQR_line_MHz": 2.28}}}, "structure": {"cell": {"a": 4.968, "b": 4.253, "c": 5.074, "beta": 96.88}, "sites": [["V", "2e", 0.1181, 0.25, 0.4496], ["V", "2e", 0.1412, 0.25, 0.9446], ["Ru", "2e", 0.6311, 0.25, 0.1981], ["Ge", "2e", 0.6537, 0.25, 0.7049]], "relaxed_in": "r²SCAN", "starting_structure": "a calculated one from the Alexandria database"}, "ground_state": {"method": "r²SCAN", "program": "dft", "energy_above_hull_meV_per_atom": 84, "magnetic_order": "none"}, "notes_on_the_results": {"notes": ["By Löwdin's projections, V1's d orbitals hold 4.04 electrons, and dxy + dx²−y² − (dxz + dyz)/2 − dz² is +0.20, with z along the axis of Vzz; V2's d orbitals hold 3.96 electrons, and dxy + dx²−y² − (dxz + dyz)/2 − dz² is +0.07, with z along the axis of Vzz. These counts move charge from anions to cations, so they compare only between sites with like neighbours, and to about 0.03 electron. A positive imbalance makes Vzz more positive, but uneven p orbitals, which aren't counted, often outweigh it.", "At Ru and Ge, a coarser mesh of k-points may change the gradient by up to a quarter, or by 0.04 × 10²¹ V/m² where it is small.", "The remaining notes are on the crystal's structure and ground state.", "Another structure of this formula, one built by analogy with a form of V₂FeGe, in space group Ama2, lies 70 meV per atom below the crystal."]}, "run_times": {"this_property": ["r²SCAN single point with electric field gradients, 2 runs (8 atoms): 11 s (1,800 k-points) and 52 s (3,696 k-points) on 16 vCPUs.", "r²SCAN single point (8 atoms, 840 k-points): 10 s on 16 vCPUs (AMD EPYC).", "Together these used 19 vCPU-minutes."]}}